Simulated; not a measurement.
{"formula": "Au3Sb2", "space_group": "R-3m", "property": "electric field gradients and quadrupole couplings", "method": {"name": "r²SCAN", "program": "dft", "known_error": "In our tests on 74 crystals, 83 quadrupole couplings of various elements lay typically 10% from the measured ones, and within 25% four times in five, though small ones can be far off."}, "notes": ["Spin–orbit coupling is left out, which can move the gradients at and beside Au and Sb. In our tests it moved some heavy elements' by next to nothing, and Bi's in Bi₂Se₃ by over half."], "caution": "Some of these results are doubtful; see the notes after them.", "structure": {"cell": {"a": 4.027, "c": 23.973}, "sites": [["Au", "3a", 0, 0, 0], ["Au", "6c", 0, 0, 0.1987], ["Sb", "6c", 0, 0, 0.4038]], "relaxed_in": "r²SCAN", "starting_structure": "a calculated one from the Alexandria database"}, "values": {"sites": null}, "ground_state": {"method": "r²SCAN", "program": "dft", "energy_above_hull_meV_per_atom": 33, "magnetic_order": "none"}, "notes_on_the_results": {"notes": ["The gradients are for atoms at rest. Vzz is the tensor's principal value of largest size, in 10²¹ V/m², and η its asymmetry. C_Q is the size of eQVzz/h, for ¹⁹⁷Au, which has spin 3/2 and Q = +547 mb (Stone, IAEA, INDC(NDS)-0833, 2021). A site's number counts its element's sites in the structure's order. None is given as a value, since a gradient at Au didn't settle.", "The gradient at Au1 didn't settle, since its Vzz of about +0.75 changes by 0.33 on a coarser mesh of k-points.", "At Au2, Vzz = +1.78 along c and η = 0, so ¹⁹⁷Au has C_Q = 23.5 MHz and its NQR line at 11.8 MHz. A coarser mesh of k-points changes it by 7%.", "By Löwdin's projections, Au2's d orbitals hold 9.65 electrons, and dxy + dx²−y² − (dxz + dyz)/2 − dz² is −0.01, with z along the axis of Vzz. These counts move charge from anions to cations, so they compare only between sites with like neighbours, and to about 0.03 electron. A positive imbalance makes Vzz more positive, but uneven p orbitals, which aren't counted, often outweigh it.", "Vzz at other sites: Sb −2.11.", "At another element's site that isn't called unsure, a coarser mesh of k-points may change the gradient by up to a quarter, or by 0.04 × 10²¹ V/m² where it is small."]}, "run_times": {"this_property": ["r²SCAN single point with electric field gradients (5 atoms, 4,000 k-points, 800 eV cutoff): 25 s on 16 vCPUs (AMD EPYC).", "r²SCAN single point with electric field gradients (5 atoms, 2,048 k-points, 800 eV cutoff): 50 s on 4 vCPUs (AMD EPYC).", "r²SCAN single point (5 atoms, 864 k-points): 15 s on 4 vCPUs (AMD EPYC).", "Together these used 11 vCPU-minutes."]}}